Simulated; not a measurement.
{"formula": "MnInWO6", "space_group": "P4_2nm", "property": "phonon spectrum", "method": {"name": "harmonic phonons by finite displacements in r²SCAN+U", "program": "Our DFT code for the forces and phonopy 4.13 for the interpolation, with our own scripts for the force constants and sums", "known_error": "In our tests of r²SCAN, 11 of 136 crystals with a measured structure had an imaginary mode, and in 7 crystals whose lowest mode was at 20i to 73i cm⁻¹, VASP's lay within 9 cm⁻¹ of it."}, "notes": ["The force constants are from frozen waves at 6 distinct wavevectors, on a superlattice that is at least 9 Å across.", "The LO–TO splitting is from Born charges and ε∞ found by perturbation theory in our DFT code with PBEsol+U, on the crystal as relaxed in PBEsol+U, with a U of 3.9 eV on Mn and 6.2 eV on W, so the longitudinal modes and the highest frequency are less sure than the rest.", "The zone's boundary is listed only where a wave doubles the cell.", "The dispersion's lines are in the reciprocal axes of the conventional cell, and run from Γ up to the wave that doubles the primitive cell. A point with * is interpolated, which is least sure for the lowest branches, and can make a real mode imaginary. At ζ = 0 the longitudinal modes have their shift for that direction. On a superlattice under 10 Å across, a low mode with * can be off by half or more, as one was in our test of HfVGe.", "A negative frequency is an imaginary one.", "The values leave out spin–orbit coupling.", "The remaining notes are on the crystal's structure and ground state.", "In our tests on oxides, the gap in r²SCAN with a U missed measured ones by 0.5 eV on average, and was about as often too wide as too narrow.", "r²SCAN+U can choose the wrong magnetic order, or give one to a crystal that really has none."], "caution": "Some of these results are doubtful; see the notes after them.", "structure": {"cell": {"a": 4.771, "c": 9.17}, "sites": [["Mn", "2a", 0, 0, 0], ["In", "2a", 0, 0, 0.3316], ["W", "2a", 0, 0, 0.6652], ["O", "4c", 0.1807, 0.1807, 0.8342], ["O", "4c", 0.1936, 0.1936, 0.5222], ["O", "4c", 0.209, 0.209, 0.1587]], "relaxed_in": "r²SCAN+U (U = 1.7 eV on Mn and 3 eV on W)", "starting_structure": "a calculated one from the Alexandria database"}, "values": {"has_imaginary_modes": true, "most_imaginary_frequency_cm-1": -225, "most_imaginary_at": "Γ", "highest_frequency_cm-1": 846, "optical_frequencies_at_gamma_cm-1": [-225, -225, 64, 64, 119, 128, 131, 131, 171, 172, 172, 213, 228, 242, 242, 244, 252, 252, 280, 280, 289, 298, 298, 305, 318, 331, 331, 375, 375, 376, 398, 413, 450, 450, 450, 480, 495, 524, 524, 537, 553, 553, 596, 611, 614, 656, 679, 679, 730, 833, 846], "frequencies_at_zone_boundary_cm-1": {"Z": [-223, -223, 50, 50, 72, 72, 126, 126, 127, 127, 140, 140, 163, 163, 196, 196, 245, 245, 257, 257, 263, 263, 273, 273, 301, 301, 323, 323, 327, 327, 369, 369, 407, 407, 457, 457, 469, 469, 502, 502, 518, 518, 557, 557, 598, 598, 612, 612, 678, 678, 717, 717, 845, 845], "M": [-192, -192, 55, 55, 87, 87, 100, 100, 134, 134, 177, 177, 188, 188, 228, 228, 232, 232, 246, 246, 246, 246, 292, 292, 310, 310, 315, 315, 343, 343, 348, 348, 413, 413, 416, 416, 446, 446, 465, 465, 522, 522, 524, 524, 565, 565, 668, 668, 684, 684, 713, 713, 834, 834], "A": [-188, -188, 72, 72, 99, 99, 119, 119, 138, 155, 180, 181, 181, 200, 200, 200, 223, 233, 242, 242, 246, 246, 280, 280, 302, 302, 315, 325, 341, 346, 371, 371, 399, 399, 417, 420, 436, 464, 470, 470, 518, 518, 519, 520, 567, 567, 654, 684, 684, 691, 705, 711, 828, 840], "X": [64, 64, 102, 102, 124, 124, 134, 134, 142, 142, 163, 163, 181, 181, 209, 209, 227, 227, 235, 235, 273, 273, 276, 276, 301, 301, 311, 311, 331, 331, 377, 377, 391, 391, 425, 425, 451, 451, 480, 480, 517, 517, 552, 552, 597, 597, 646, 646, 683, 683, 728, 728, 837, 837], "R": [88, 88, 115, 115, 119, 119, 130, 130, 144, 144, 152, 152, 180, 180, 210, 210, 223, 223, 252, 252, 264, 264, 267, 267, 276, 276, 332, 332, 339, 339, 363, 363, 388, 388, 423, 423, 460, 460, 472, 472, 526, 526, 551, 551, 593, 593, 659, 659, 675, 675, 724, 724, 838, 838]}, "dispersion_cm-1": {"(ζ, 0, 0)": {"ζ = 0": [-225, -50, 0, 0, 0, 64, 83, 119, 128, 131, 145, 171, 172, 172, 213, 228, 242, 242, 244, 252, 272, 280, 289, 296, 298, 305, 318, 323, 331, 351, 375, 376, 380, 398, 413, 450, 450, 455, 480, 495, 524, 524, 537, 553, 596, 611, 614, 633, 656, 679, 730, 738, 833, 846], "ζ = 1/4*": [-118, -35, 76, 76, 89, 93, 112, 123, 134, 147, 155, 159, 159, 177, 204, 213, 219, 239, 259, 260, 269, 271, 280, 290, 297, 311, 312, 325, 328, 330, 371, 371, 394, 404, 405, 440, 451, 454, 481, 481, 514, 527, 548, 550, 601, 605, 622, 649, 655, 695, 717, 740, 834, 842], "ζ = 1/2": [64, 64, 102, 102, 124, 124, 134, 134, 142, 142, 163, 163, 181, 181, 209, 209, 227, 227, 235, 235, 273, 273, 276, 276, 301, 301, 311, 311, 331, 331, 377, 377, 391, 391, 425, 425, 451, 451, 480, 480, 517, 517, 552, 552, 597, 597, 646, 646, 683, 683, 728, 728, 837, 837]}, "(ζ, ζ, 0)": {"ζ = 0": [-225, -50, 0, 0, 0, 64, 83, 119, 128, 131, 145, 171, 172, 172, 213, 228, 242, 242, 244, 252, 272, 280, 289, 296, 298, 305, 318, 323, 331, 351, 375, 376, 380, 398, 413, 450, 450, 455, 480, 495, 524, 524, 537, 553, 596, 611, 614, 633, 656, 679, 730, 738, 833, 846], "ζ = 1/4*": [-189, 50, 60, 72, 100, 104, 121, 131, 131, 144, 170, 173, 176, 183, 185, 220, 225, 249, 249, 259, 269, 272, 277, 279, 288, 309, 309, 327, 331, 344, 358, 375, 388, 402, 412, 439, 448, 460, 462, 481, 514, 526, 538, 560, 571, 586, 641, 656, 682, 683, 709, 746, 834, 840], "ζ = 1/2": [-192, -192, 55, 55, 87, 87, 100, 100, 134, 134, 177, 177, 188, 188, 228, 228, 232, 232, 246, 246, 246, 246, 292, 292, 310, 310, 315, 315, 343, 343, 348, 348, 413, 413, 416, 416, 446, 446, 465, 465, 522, 522, 524, 524, 565, 565, 668, 668, 684, 684, 713, 713, 834, 834]}, "(0, 0, ζ)": {"ζ = 0": [-225, -225, 0, 0, 0, 64, 64, 119, 128, 131, 131, 171, 172, 172, 213, 228, 242, 242, 245, 252, 252, 280, 280, 289, 298, 298, 305, 321, 331, 331, 375, 375, 398, 413, 450, 450, 450, 479, 495, 516, 524, 524, 553, 553, 583, 596, 611, 619, 679, 679, 686, 730, 841, 846], "ζ = 1/4*": [-224, -224, 33, 33, 67, 70, 70, 125, 128, 128, 141, 159, 168, 168, 194, 228, 241, 244, 244, 254, 254, 277, 277, 281, 299, 299, 313, 324, 329, 329, 372, 372, 401, 411, 453, 453, 456, 477, 496, 511, 521, 521, 555, 555, 590, 596, 613, 615, 679, 679, 697, 727, 842, 846], "ζ = 1/2": [-223, -223, 50, 50, 72, 72, 126, 126, 127, 127, 140, 140, 163, 163, 196, 196, 245, 245, 257, 257, 263, 263, 273, 273, 301, 301, 323, 323, 327, 327, 369, 369, 407, 407, 457, 457, 469, 469, 502, 502, 518, 518, 557, 557, 598, 598, 612, 612, 678, 678, 717, 717, 845, 845]}}, "density_of_states": {"bin_width_cm-1": 50, "percent_of_modes": [1, 5, 10, 9, 8, 12, 9, 6, 6, 7, 6, 5, 2, 6, 4, 0, 4], "percent_imaginary": 2.4}, "mean_frequency_cm-1": null, "zero_point_energy_meV_per_atom": null, "vibrational_entropy_J_per_K_mol_atoms": null, "isochoric_heat_capacity_J_per_K_mol_atoms": null}, "ground_state": {"method": "r²SCAN+U", "program": "our DFT code", "energy_above_hull_meV_per_atom": 59, "magnetic_order": "ferromagnetic"}, "notes_on_the_results": {"notes": ["There are imaginary modes at 4 of the 6 wavevectors that were calculated. The lowest calculated mode is 225i cm⁻¹ at Γ. It has 87% of its kinetic energy on O. O moves furthest. So the crystal would distort at 0 K, unless zero-point motion prevents it. Heat can make such a structure stable, which harmonic phonons can't show.", "The optical frequencies at Γ are without the shift of the longitudinal modes, which takes none above the highest.", "The sums over the modes don't count as values, since they need every mode to be real. With every imaginary mode, which is 2.4% of all, taken as a real one of the same size, the sums over the zone give a mean frequency of 361 cm⁻¹, a zero-point energy of 67.1 meV per atom, and at 298 K an entropy of 19.5 and a heat capacity of 19.0 J/(K·mol of atoms). The lowest gap in the spectrum runs from 747 to 828 cm⁻¹.", "The forces are those of its calculated ferromagnetic order at 0 K."]}, "run_times": {"this_property": ["Our DFT code, r²SCAN+U single point, 75 runs (spin-polarised): from 33 s (18 atoms, 288 k-points) to 4.8 min (36 atoms, 144 k-points) on 16 vCPUs, summing to 2.8 h.", "Our DFT code, PBEsol+U single point, 6 runs (18 atoms, spin-polarised): from 14 s (32 k-points, light settings) to 60 s (256 k-points) on 4 vCPUs (Intel Xeon), summing to 2.7 min.", "Our DFT code, PBEsol+U search for the lowest filling of the orbitals, 2 runs (18 atoms, 18 k-points, spin-polarised, light settings): 13 to 15 s each on 4 vCPUs (Intel Xeon).", "Our DFT code, PBEsol+U relaxation (18 atoms, 100 k-points, spin-polarised, 6 steps): 20 s on 16 vCPUs (Intel Xeon).", "Our DFT code, PBEsol+U single point with band energies (18 atoms, 192 k-points, bands at 66 k-points, spin-polarised): 29 s on 16 vCPUs (Intel Xeon).", "Our DFT code, PBEsol+U single point with band energies, 2 runs (18 atoms, 192 k-points, spin-polarised): 44 s (bands at 12 k-points) and 49 s (bands at 7 k-points) on 4 vCPUs (Intel Xeon).", "Our DFT code, PBEsol+U DFPT permittivity and Born charges with their ground state (18 atoms, 100 k-points, further k-points of its own for the field's response, spin-polarised): 60 s on 16 vCPUs (Intel Xeon).", "phonopy, phonon spectrum and thermal properties from given force constants (18 atoms): 4 s on 4 vCPUs (AMD EPYC).", "phonopy, phonon density of states from given force constants (18 atoms): 2 s on 4 vCPUs (AMD EPYC).", "phonopy, phonon dispersion from given force constants (18 atoms): 2 s on 4 vCPUs (AMD EPYC).", "Together these used 46 vCPU-hours."]}}